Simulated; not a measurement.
{"formula": "K3BAs2", "space_group": "C2/c", "property": "Seebeck coefficient against doping and temperature", "of": {"carriers": "electrons"}, "method": {"name": "Boltzmann equation at a constant relaxation time, on r²SCAN's bands with spin–orbit coupling and without rVV10", "program": "The DFT code and BoltzTraP2 26.3.1", "known_error": "In our only tests with gaps over 1 eV in r²SCAN, on three oxides and TiCoSb, whose gaps reach 2.2 eV, it fell short of all 14 measured coefficients, typically by a third. Our checks add no k-points between the lines that a note describes, so a value can occasionally be off by several times what they show, above all where many bands cross near an edge, as in a supercell."}, "notes": ["Each mass is that of one parabolic band with as many electrons and the same conductivity or Seebeck coefficient.", "The values without an axis are for grains of all orientations side by side. In so low a symmetry the axes are the conductivity's principal ones, which are found anew at each doping and temperature.", "While one sign of carrier conducts, the coefficient depends on how the relaxation time changes with energy, and not on its length. The second set of values has scattering in proportion to the density of states, which in doped crystals missed measurements by more, nearly always falling short, and sometimes had the wrong sign.", "The highest power factor is sought among the dopings of 10¹⁷ to 10²¹ per cm³ that give the coefficient the carriers' own sign, and leave the Fermi level within 0.5 eV of the gap.", "Doping only moves the Fermi level in the static crystal's bands, which is crude at 10²¹ per cm³. Phonon drag and polarons are left out, and whether the crystal can be so doped or so heated isn't calculated.", "The remaining notes are on the crystal's structure and ground state.", "The gap in r²SCAN+rVV10 is typically 20 to 30% too narrow, by our tests."], "structure": {"cell": {"a": 9.483, "b": 8.987, "c": 9.194, "beta": 111.88}, "sites": [["K", "4e", 0, 0.1475, 0.25], ["K", "8f", 0.2025, 0.4467, 0.982], ["B", "4e", 0, 0.7838, 0.25], ["As", "8f", 0.1324, 0.2214, 0.6424]], "relaxed_in": "r²SCAN+rVV10", "starting_structure": "a calculated one from the Materials Project"}, "values": {"net_doping_per_cm3": [1e+18, 1e+19, 1e+20, 1e+21], "seebeck_coefficient_microvolt_per_K": {"300 K": [-551, -354, -174, -56], "600 K": [-652, -455, -262, -95], "900 K": [-701, -503, -306, -120]}, "seebeck_coefficient_with_scattering_by_density_of_states_microvolt_per_K": {"300 K": [-490, -294, -116, -36], "600 K": [-587, -390, -201, -62], "900 K": [-644, -446, -253, -84]}, "seebeck_coefficient_by_axis_microvolt_per_K": {"best conducting": {"300 K": [-549, -353, -173, -58], "600 K": [-654, -456, -264, -98], "900 K": [-703, -505, -309, -122]}, "second": {"300 K": [-555, -358, -179, -54], "600 K": [-655, -457, -264, -91], "900 K": [-700, -502, -305, -115]}, "third": {"300 K": [-548, -351, -167, -40], "600 K": [-635, -437, -244, -85], "900 K": [-687, -489, -293, -118]}}, "conductivity_over_relaxation_time_1e18_per_ohm_m_s": {"300 K": [0.04, 0.4, 3.9, 34], "600 K": [0.036, 0.36, 3.6, 32], "900 K": [0.033, 0.33, 3.3, 29]}, "conductivity_over_relaxation_time_by_axis_1e18_per_ohm_m_s": {"best conducting": {"300 K": [0.077, 0.77, 7.5, 66], "600 K": [0.071, 0.71, 7.0, 63], "900 K": [0.065, 0.65, 6.4, 57]}, "second": {"300 K": [0.03, 0.3, 3.0, 27], "600 K": [0.028, 0.28, 2.8, 25], "900 K": [0.026, 0.26, 2.6, 22]}, "third": {"300 K": [0.012, 0.12, 1.2, 7.5], "600 K": [0.01, 0.1, 0.99, 7.2], "900 K": [0.0086, 0.086, 0.84, 6.7]}}, "undoped_seebeck_coefficient_microvolt_per_K": {"900 K": -534}, "undoped_seebeck_coefficient_with_scattering_by_density_of_states_microvolt_per_K": {"900 K": -486}, "undoped_seebeck_coefficient_by_axis_microvolt_per_K": {"best conducting": {"900 K": -734}, "second": {"900 K": -462}, "third": {"900 K": 155}}, "undoped_conductivity_over_relaxation_time_1e18_per_ohm_m_s": {"900 K": 0.00012}, "undoped_conductivity_over_relaxation_time_by_axis_1e18_per_ohm_m_s": {"best conducting": {"900 K": 0.00022}, "second": {"900 K": 0.0001}, "third": {"900 K": 5.3e-05}}, "undoped_carriers_of_each_sign_per_cm3": {"900 K": 2700000000000000.0}, "fermi_level_above_the_conduction_band_bottom_eV": {"300 K": [-0.1, -0.04, 0.04, 0.19], "600 K": [-0.26, -0.14, -0.01, 0.18], "900 K": [-0.44, -0.26, -0.08, 0.16]}, "conductivity_mass_in_electron_masses": {"300 K": [0.71, 0.71, 0.73, 0.84], "600 K": [0.77, 0.77, 0.79, 0.89], "900 K": [0.85, 0.85, 0.86, 0.98]}, "seebeck_mass_in_electron_masses": {"300 K": [1.6, 1.6, 1.6, 1.9], "600 K": [1.7, 1.7, 1.7, 1.7], "900 K": [1.7, 1.7, 1.7, 1.5]}, "highest_power_factor_over_relaxation_time_1e10_W_per_m_K2_s": {"300 K": 13, "600 K": 34, "900 K": 47}, "doping_at_that_power_factor_per_cm3": {"300 K": 3e+20, "600 K": 5e+20, "900 K": 5e+20}, "seebeck_coefficient_at_that_power_factor_microvolt_per_K": {"300 K": -106, "600 K": -147, "900 K": -172}, "gap_of_these_bands_eV": 1.81}, "ground_state": {"method": "r²SCAN+rVV10", "program": "dft", "energy_above_hull_meV_per_atom": 0, "magnetic_order": "none"}, "notes_on_the_results": {"notes": ["The bands have a gap of 1.81 eV, against a gap of 1.86 eV without spin–orbit coupling.", "Within 0.3 eV of their bottom, the conduction bands have minima at a point near k = (0.58, 0.02, −0.46) (2 valleys) and at Γ (one valley, 0.06 eV higher). Here k is in the reciprocal axes of the conventional cell. Valleys with a barrier of under 15 meV between them count as one. Where two bands cross, the interpolation can make the crossing look like a valley.", "The sums count the calculated bands' states within 1.2 eV of the band edges, with BoltzTraP2's limit on the Fermi function's argument (fd._FD_XMAX) set to 60. For the second set, our script finds the mean squared velocity at each energy in bins of 0.005 meV, on up to eight randomly shifted k-meshes.", "BoltzTraP2 interpolated the bands from 970 k-points that symmetry leaves distinct, and misses further points near the edges by about 1 meV. The crystal's lattice planes lie up to 8.5 Å apart, so each k-point near a band edge was put on a line of 16 across the zone, at right angles to those planes. As a check, the sums were repeated with lines of half as many, and with a Fourier series that is smoother from one line to the next, each time with other random shifts. That changes the given tables of Seebeck coefficients and conductivities by 2% or less, with a coefficient's size taken as at least 86 μV/K and at most 500.", "The undoped values hang on the gap, and the coefficient above all on the assumption that electrons and holes have the same relaxation time. At 900 K they hold only for a perfect crystal, since a real one's defects can outnumber so few carriers. At 300 and 600 K so few carriers cross the gap that they aren't given."]}, "run_times": {"this_property": ["r²SCAN single point, 2 runs (12 atoms): 8 s (32 k-points) and 21 s (128 k-points) on 4 vCPUs (AMD EPYC).", "r²SCAN single point with band energies (12 atoms, 32 k-points, bands at 72 k-points): 10 s on 16 vCPUs (AMD EPYC).", "r²SCAN single point with band energies, 2 runs (12 atoms, 32 k-points): 11 s (bands at 15 k-points) and 15 s (bands at 21 k-points) on 4 vCPUs (AMD EPYC).", "r²SCAN+SOC single point with band energies, 3 runs (12 atoms, 32 k-points): from 11 s (bands at 42 k-points) to 46 s (bands at 124 k-points) on 16 vCPUs, summing to 93 s.", "r²SCAN+SOC single point with band energies, 3 runs (12 atoms, 32 k-points): from 2.5 min to 3.7 min (both of those: bands at 217 k-points) on 16 vCPUs (Intel Xeon), summing to 8.9 min.", "BoltzTraP2, band interpolation and Boltzmann transport, 3 runs (12 atoms, 8 bands): from 10 s to 13 s (both of those: 970 irreducible k-points) on 4 vCPUs (AMD EPYC), summing to 36 s.", "BoltzTraP2, band interpolation and search for valleys (12 atoms, 8 bands, 326 irreducible k-points): 2 s on 4 vCPUs (AMD EPYC).", "Together these used 2.9 vCPU-hours."]}}